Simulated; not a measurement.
{"formula": "Y2ScS3", "space_group": "P-3m1", "property": "optical response and colour of a metal", "method": {"name": "r²SCAN", "program": "dft", "known_error": "In our tests on 21 metals, its reflectance near 633 nm missed the measured one by 4 percentage points in the median, but by 19 to 28 in copper, TiN and AuAl₂, and in an earlier test by 38 in VN."}, "notes": ["The spectrum is that of independent particles, without local fields or spin–orbit coupling. The free electrons' damping isn't calculated, but taken as 0.1 eV. The transitions between bands are smeared by 0.1 eV, and their lifetimes, which would smooth peaks and dips, are left out.", "A reflectance is a flat surface's at normal incidence, and the colour is that of its mirror reflection in daylight. They and ε are means over polarisations. The film is free-standing and has that mean ε, and the sunlight is AM1.5G. The sphere is far smaller than the wavelength, and a value for a range is a mean over photon energy.", "The lowest plasmon is taken as the first energy at which ε₁ rises through zero with an ε₂ under 2, or under 5 if that zero is sharp. The strongest peak of energy loss can lie far higher."], "values": {"unscreened_plasma_energy_of_free_electrons_eV": 6.23, "least_unscreened_plasma_energy_over_polarisations_eV": 6.14, "polarisation_of_plasmon_and_onset": "none, as they are those of the mean ε", "lowest_plasmon_eV": 3.01, "interband_onset_eV": null, "width_of_clear_window_above_plasmon_eV": 0.0, "reflectance_percent": {"450 nm": 35, "550 nm": 75, "633 nm": 84, "650 nm": 85}, "permittivity_at_633_nm": {"ε1": -7.1, "ε2": 2.0}, "interband_ε2": {"0.5 eV": 15, "0.75 eV": 5.2, "1 eV": 2.8, "1.25 eV": 2.0, "1.5 eV": 1.6, "2 eV": 1.4, "3 eV": 1.2, "5 eV": 3.7}, "plasmonic_quality_−ε1/ε2_at_633_nm": 3.6, "colour_CIELAB": {"L*": 89, "a*": -4, "b*": 36, "C*": 36}, "sunlight_absorbed_by_an_opaque_piece_percent": 23, "daylight_through_a_10_nm_film_percent": 78, "width_of_hyperbolic_range_eV": 0.0, "absorption_of_a_small_sphere_in_water_um2_per_um3": {"400 to 700 nm": 65, "700 to 1350 nm": 2.6}, "mean_interband_ε2_from_800_to_2500_nm": 4.1}, "structure": {"cell": {"a": 3.835, "c": 9.396}, "sites": [["Y", "2d", "1/3", "2/3", 0.3262], ["Sc", "1a", 0, 0, 0], ["S", "1b", 0, 0, 0.5], ["S", "2d", "1/3", "2/3", 0.8473]], "relaxed_in": "r²SCAN", "starting_structure": "a calculated one from the Open Quantum Materials Database"}, "ground_state": {"method": "r²SCAN", "program": "dft", "energy_above_hull_meV_per_atom": 17, "magnetic_order": "none"}, "notes_on_the_results": {"notes": ["The free electrons' plasma energy is 6.23 eV (6.1 across c and 6.4 along c). With the transitions between bands, the lowest plasmon lies at 3.01 eV, where the mean ε₁ rises through zero and ε₂, with the free electrons' part, is 1.4. By axis, the lowest plasmons are: 3.03 eV across c and 2.99 eV along c.", "The mean ε₂ of the transitions between bands is already over 1 at 0.3 eV, the lowest energy that is looked at, so no onset is given. But it falls under 1 higher up. Counting only energies below 5 eV, it stays there longest from 3.21 eV, and that stretch ends at 4.17 eV. It is over 1 at the plasmon, so no clear window, in which it would stay under 1, opens there.", "At 633 nm, depending on the polarisation, it reflects 83% across c and 86% along c, a contrast of 3 points.", "Between 0.5 and 5 eV, a small sphere of it in water absorbs with its most prominent peak at 2.32 eV, where its cross-section for each volume is 161 μm² per μm³ and ε is −3.5 + 1.4i. The sphere's plasmon needs ε₁ near −3.5 and a small ε₂."]}, "run_times": {"this_property": ["r²SCAN single point with independent-particle optics (6 atoms, 605 k-points, 50 empty bands): 24 min on 4 vCPUs (AMD EPYC)."]}}